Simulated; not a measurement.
{"formula": "La2RuSe", "space_group": "P4mm", "property": "plasma frequency and Fermi velocity", "method": {"name": "r²SCAN+rVV10", "program": "The DFT code and BoltzTraP2 26.3.1", "known_error": "In our tests on 28 metals, its plasma frequencies missed the measured ones by 13% in the median and were mostly too high, most of all in the magnets Fe and FeSn, at 1.7 and 2.6 times the measured."}, "notes": ["BoltzTraP2 interpolated the bands from 1088 irreducible k-points. The sums over the Fermi surface are at 300 K, without spin–orbit coupling. The plasma frequency is Drude's, unscreened. All electrons are taken to have one mean free path λ, which isn't calculated. Correlations that make electrons heavier are left out."], "values": {"plasma_frequency_eV": 2.12, "rms_fermi_velocity_1e5_m_per_s": 4.7, "resistivity_times_mean_free_path_1e-16_ohm_m2": 54.4, "lowest_plasma_frequency_eV": 1.82, "highest_plasma_frequency_eV": 2.26, "resistivity_times_mean_free_path_along_best_axis_1e-16_ohm_m2": 50.8, "resistivity_times_mean_free_path_along_worst_axis_1e-16_ohm_m2": 63.5}, "structure": {"cell": {"a": 4.282, "c": 6.023}, "sites": [["La", "1a", 0, 0, 0], ["La", "1b", 0.5, 0.5, 0.4291], ["Ru", "1a", 0, 0, 0.3891], ["Se", "1b", 0.5, 0.5, 0.9261]], "relaxed_in": "r²SCAN+rVV10", "starting_structure": "a calculated one from the Alexandria database"}, "ground_state": {"method": "r²SCAN+rVV10", "program": "dft", "energy_above_hull_meV_per_atom": 76, "magnetic_order": "none"}, "notes_on_the_results": {"notes": ["The plasma frequency is 2.26 eV in the ab plane and 1.82 along c, with a root mean square of 2.12. On their own k-mesh, these sums have 0.22 states per eV and atom at the Fermi level.", "The resistivity times λ is 50.8 × 10⁻¹⁶ Ω m² in the ab plane and 63.5 along c, with a harmonic mean of 54.4."]}, "run_times": {"this_property": ["r²SCAN+rVV10 single point with band energies, 5 runs (4 atoms, 392 k-points): from 14 s (bands at 75 k-points) to 30 s (bands at 320 k-points) on 4 vCPUs (AMD EPYC), summing to 1.9 min.", "r²SCAN+rVV10 single point with band energies, 2 runs (4 atoms, 392 k-points): 13 s (bands at 1,088 k-points) and 15 s (bands at 432 k-points) on 16 vCPUs (AMD EPYC).", "BoltzTraP2, band interpolation and Boltzmann transport, 4 runs (4 atoms, 3 bands): from 4 s (75 irreducible k-points) to 12 s (1,088 irreducible k-points) on 4 vCPUs (AMD EPYC), summing to 25 s.", "Together these used 17 vCPU-minutes."]}}